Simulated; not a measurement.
{"formula": "Y2CBr2", "space_group": "R-3m", "property": "Raman spectrum", "method": {"name": "harmonic modes at Γ, from force constants by displacements in r²SCAN+rVV10, and Born charges and Raman tensors by perturbation theory in r²SCAN, with Placzek's formula for a powder's areas at 532 nm and 300 K, off resonance", "program": "The DFT code, with our own scripts for the modes, their symmetries and their areas", "known_error": "In our tests on 40 insulators, half of 110 measured Raman lines were met within 1.4%, and nine in ten within 7%; the line of largest area was the one that is measured strongest in 8 of 10 crystals (whose spectra we took from memory), and no efficiency was set against a measured one."}, "notes": ["Strongest means of largest area. Widths aren't calculated, and a narrow line may stand taller.", "The remaining notes are on the crystal's structure and ground state.", "The gap in r²SCAN+rVV10 is typically 20 to 30% too narrow, by our tests."], "caution": "Some of these results are doubtful; see the notes after them.", "values": {"lines_allowed_by_symmetry": 4, "strongest_line_cm-1": 277, "strongest_line_percent_of_area": 61, "strongest_line_efficiency_1e-9_per_cm_per_sr": 4700, "total_efficiency_1e-9_per_cm_per_sr": 7800, "lines": [{"frequency_cm-1": 80, "symmetry": "Eg", "area_percent_of_strongest": 5, "kinetic_energy_and_motion": "Br 85%"}, {"frequency_cm-1": 130, "symmetry": "A1g", "area_percent_of_strongest": 28, "kinetic_energy_and_motion": "Br 87%"}, {"frequency_cm-1": 143, "symmetry": "Eg", "area_percent_of_strongest": 31, "kinetic_energy_and_motion": "Y 85%"}, {"frequency_cm-1": 277, "symmetry": "A1g", "area_percent_of_strongest": 100, "kinetic_energy_and_motion": "Y 87%"}], "optical_modes_by_where_symmetry_allows_them": {"Raman": "2A1g + 2Eg", "infrared": "2A2u + 2Eu"}, "mean_electronic_permittivity": 6.72}, "structure": {"cell": {"a": 3.75, "c": 29.093}, "sites": [["Y", "6c", 0, 0, 0.3791], ["C", "3a", 0, 0, 0], ["Br", "6c", 0, 0, 0.2216]], "relaxed_in": "r²SCAN+rVV10", "starting_structure": "a calculated one from the Materials Cloud three-dimensional crystals database, as copied in the data set Massive Atomic Diversity"}, "ground_state": {"method": "r²SCAN+rVV10", "program": "dft", "energy_above_hull_meV_per_atom": 0, "magnetic_order": "none"}, "notes_on_the_results": {"notes": ["In the vibration at 277 cm⁻¹, with the largest move of an atom taken as 0.1 Å, the first-order changes of length include +0.05 Å for Y–C (2.54 Å long) and −0.09 Å for Y–Br (2.89 Å long).", "With a least direct gap of only 1.19 eV in r²SCAN+rVV10, the Raman strengths are rough, and in our test a gap of 1.2 eV gave ZnO the wrong strongest line. They grow fast as a gap narrows, so any error in the gap shows in them, and a laser of 2.33 eV that is near the real gap, or above it, gives other strengths, by resonance.", "A separate calculation of its harmonic spectrum, by frozen waves, found no imaginary mode at its own wavevectors."]}, "run_times": {"this_property": ["r²SCAN+rVV10 finite-difference Γ-point phonons with their ground state (5 atoms, 242 k-points): 17 s on 16 vCPUs (AMD EPYC).", "r²SCAN DFPT permittivity and Born charges with their ground state (5 atoms, 242 k-points, further k-points of its own for the field's response): 29 s on 16 vCPUs (AMD EPYC).", "r²SCAN DFPT Raman tensors and χ⁽²⁾ with their ground state (5 atoms, 6×6×6 k-mesh, 13×13×13 k-mesh for the density and further k-points of its own for the field's response): 43 s on 16 vCPUs (AMD EPYC).", "Together these used 24 vCPU-minutes."]}}